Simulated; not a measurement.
{"formula": "LaGaO3", "space_group": "Pnma", "property": "the elastic constants, and the bulk, shear and Young's moduli", "method": {"name": "small strains, starting from the crystal as relaxed in AM05", "program": "VASP 6.6.1", "run_in": "AM05", "as_run": ["VASP strained the relaxed crystal, in AM05."], "in_general": "The cell is strained slightly along each independent direction, its atoms are relaxed, and the elastic constants are read from the stresses, in the ground state's own method and magnetic order. The moduli are Hill's means for a dense polycrystal at 0 K. They say how a perfect crystal gives at first, and nothing of when it yields or breaks. Our DFT code, VASP or ABINIT gives the forces and stresses, and our own scripts fit the constants to them. Outside our DFT code they also relax the atoms, and they correct VASP's stress for its cutoff."}, "notes": ["VASP strained the relaxed crystal, in AM05."], "structure": {"cell": {"a": 5.51, "b": 7.78, "c": 5.501}, "sites": [["La", "4c", 0.0301, 0.25, 0.4927], ["Ga", "4a", 0, 0, 0], ["O", "4c", -0.0132, 0.25, 0.9252], ["O", "8d", 0.2186, 0.5404, 0.7195]], "relaxed_in": "AM05", "starting_structure": "a measured one from the Crystallography Open Database"}, "values": {"bulk_modulus_in_GPa": 169, "shear_modulus_in_GPa": 81, "Young's_modulus_in_GPa": 210}, "notes_on_the_results": {"notes": ["Elastic constants in GPa (atoms relaxed under strains of about 1%, x along a and y in the plane of a and b): C₁₁ = 249, C₁₂ = 106, C₁₃ = 113, C₂₂ = 258, C₂₃ = 140, C₃₃ = 305, C₄₄ = 92.7, C₅₅ = 70.3, C₆₆ = 96.6.", "A polycrystal, by Hill's mean: bulk modulus 169 GPa, shear modulus 81.1 GPa, Young's modulus 210 GPa, Poisson's ratio 0.29."]}, "run_times": {"this_calculation": ["The learned potential PET-OMat, finite-difference Hessian to precondition DFT's relaxation, 7 runs (20 atoms): 10 s each on 4 vCPUs (AMD EPYC), summing to 70 s.", "VASP, AM05 relaxation in a fixed cell for the elastic constants, 7 runs (20 atoms, 72 k-points): from 2.5 min (2 steps) to 8.9 min (5 steps) on 32 vCPUs, summing to 40 min.", "Together these used 22 vCPU-hours."]}}